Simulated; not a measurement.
{"formula": "Cs2BaCu2Cl6", "space_group": "C2/m", "property": "refractive index and optical absorption", "method": {"name": "r²SCAN+rVV10 by independent particles, moved to HSE06's gap, without excitons, local fields, phonons or spin–orbit coupling", "program": "dft", "known_error": "In our tests on 54 crystals with direct gaps over 1.2 eV, it missed the refractive index measured below the gap by 3% on average, while Abbe numbers were about a quarter too high, and absorption near the edge was often only half the measured."}, "notes": ["The onsets rest on HSE06's gap, which is too narrow in such halides, and leave out excitons, which lower a real edge and so take back part of that error. In our tests on five, that gap lay from 1.5 eV under the measured edge of absorption to 0.3 above it.", "The remaining notes are on the crystal's structure and ground state.", "r²SCAN binds monovalent Cu in halides too weakly against divalent Cu and the metal, by 0.3 to 0.5 eV for each Cu atom in our tests against measurement. So it makes the real CuCl, CuBr and CuI unstable, and halides with less Cu too stable.", "r²SCAN+rVV10 puts Cu's and Ag's filled d levels too high, so such a compound's gap is typically 1 to 2 eV too narrow, and can close."], "caution": "The crystal's structure or ground state is in some doubt; see the notes after the results.", "structure": {"cell": {"a": 13.203, "b": 7.578, "c": 8.048, "beta": 120.04}, "sites": [["Cs", "4i", 0.2281, 0, 0.7119], ["Ba", "2a", 0, 0, 0], ["Cu", "4i", 0.4545, 0, 0.3121], ["Cl", "4i", 0.2608, 0, 0.1763], ["Cl", "8j", 0.0492, 0.2542, 0.3186]], "relaxed_in": "r²SCAN+rVV10", "starting_structure": "a calculated one from the Alexandria database"}, "values": {"refractive_index_at_long_wavelengths": 1.7, "electronic_permittivity": 2.88, "refractive_index_at_589_nm": 1.73, "refractive_index_at_589_nm_by_polarisation": {"at 10° from c": 1.71, "along b": 1.72, "nearly perpendicular to the bc plane": 1.74}, "birefringence_at_long_wavelengths": 0.029, "birefringence_at_589_nm": 0.029, "abbe_number": 34, "onset_of_direct_absorption_at_1_per_μm_eV": 4.43, "onset_above_band_gap_eV": 0.26, "onset_of_direct_absorption_at_10_per_μm_eV": 4.87, "direct_absorption_at_589_nm_per_μm": 0, "efficiency_of_an_ideal_solar_cell_0.5_μm_thick_by_direct_absorption_percent": 0.0}, "ground_state": {"method": "r²SCAN+rVV10", "program": "dft", "energy_above_hull_meV_per_atom": 76, "magnetic_order": "none"}, "notes_on_the_results": {"notes": ["Every transition is moved up by 1.41 eV, which makes the least direct gap 4.24 eV, as in HSE06. The band gap in HSE06 is 4.18 eV, and without phonons nothing is absorbed between the two.", "The transition across r²SCAN+rVV10's least direct gap, at Γ, is forbidden or nearly so: its Kane energy 2|p|²/m is under 0.01 eV. The first transition at that point whose mean Kane energy is 1 eV or more lies 2.90 eV higher.", "Some polarisation reaches 1 per μm at 4.33 eV, and at 4.65 eV all of them do, a spread of 0.32 eV. The first polarisation lies along b and the last nearly perpendicular to the ab plane, 90° apart.", "Up to 11 eV, the mean ε₂, smoothed by 0.1 eV, has peaks of 1.2 at 5.1 eV, 1.5 at 5.8 eV and 3.7 at 9.8 eV.", "The remaining notes are on the crystal's structure and ground state.", "The crystal's relaxation moved far from the starting structure."]}, "run_times": {"this_property": ["HSE06 single point with band energies (11 atoms, 3×3×3 k-mesh, bands at 5 k-points): 25 s on 16 vCPUs (Intel Xeon).", "r²SCAN+rVV10 single point with independent-particle optics (11 atoms, 48 k-points, 120 bands, k·p interpolation between the k-points): 83 s on 4 vCPUs (Intel Xeon).", "r²SCAN+rVV10 single point with independent-particle optics (11 atoms, 48 k-points, 1 k-point for the optics, 31 empty bands): 58 s on 4 vCPUs (Intel Xeon).", "Together these used 16 vCPU-minutes."]}}